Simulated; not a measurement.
{"formula": "BaTiO3", "space_group": "P4mm", "property": "quasiparticle band gap", "method": {"name": "G₀W₀ from r²SCAN with the DFT code's correction for the incomplete basis, without phonons or spin–orbit coupling, but for the values that name the coupling", "program": "The DFT code, with the basis correction from", "known_error": "In our tests on 28 compounds of Ti, V or Cr, G₀W₀ from r²SCAN with the basis correction and the self-energy's diagonal alone missed 9 measured band gaps by 0.3 eV on average (by 6% in the median) and by 0.9 at worst, and was too wide in 7 and too narrow in 2. It lay from 0.27 eV below to 2.61 eV above the 19 measured optical gaps, which excitons can lower, and differed from them by 32% in the median. Spin–orbit coupling was included in 24 of those tests."}, "notes": ["For the gap with spin–orbit coupling, each band edge is moved as the coupling moves it in r²SCAN.", "Excitons absorb light below this gap: by some tens of meV in a covalent semiconductor, by up to several tenths of an eV in an oxide, and by 1 to 4 eV where molecular ions or separate groups, such as NO₂⁻ or VO₄³⁻, hold them."], "values": {"band_gap_eV": 3.34, "gap_type": "indirect", "valence_top_at": "A", "conduction_bottom_at": "Γ", "least_direct_gap_eV": 3.84, "least_direct_gap_at": "Γ", "numerical_error_eV": 0.25, "quasiparticle_weight_at_valence_top": 0.73, "quasiparticle_weight_at_conduction_bottom": 0.75, "gap_between_the_same_states_in_r²SCAN_eV": 2.23, "gap_between_the_same_states_with_bare_exchange_eV": 14.4, "band_gap_with_spin_orbit_eV": 3.34, "least_direct_gap_with_spin_orbit_eV": 3.81}, "measured": ["The measured band gap is 3.2 eV, at an unstated temperature, on a bulk sample, taken here to be of the form with space group P4mm (quoted by Rault et al., arXiv:1302.4603, 2013).", "A measured gap includes the effects of vibrations and of spin–orbit coupling, which usually narrow it, and an optical one is lower again by the exciton's binding. Where the gap is indirect, a value that isn't said to be direct or indirect may be the lowest direct gap.", "Measured: band gap 3.2 eV (tetragonal, approximate).", "Measured: band gap 3.2 eV.", "Measured: smallest direct gap 3.05 eV (tetragonal, single crystal, 298 K, from k^2 extrapolation, optical absorption edge).", "Measured: smallest direct gap 3.05 eV (298 K, optical absorption)."], "structure": {"cell": {"a": 3.972, "c": 4.113}, "sites": [["Ba", "1a", 0, 0, 0], ["Ti", "1b", 0.5, 0.5, 0.4819], ["O", "1b", 0.5, 0.5, 0.0391], ["O", "2c", 0.5, 0, 0.5221]], "relaxed_in": "r²SCAN", "starting_structure": "a measured one from the Crystallography Open Database"}, "ground_state": {"method": "r²SCAN", "program": "dft", "energy_above_hull_meV_per_atom": 0, "band_gap_eV": 2.23, "magnetic_order": "none"}, "notes_on_the_results": {"notes": ["On 128 k-points, with the screening and the empty bands cut off at 100 eV, G₀W₀'s gap is an unconverged 3.37 eV between the final edge states. Extrapolating the mesh, from 32 and 128 points, changes that by 0.00 eV. The DFT code's own correction for the incomplete basis, taken from two further runs on that finer mesh, one without it and one with it and with the program's own choice of bands and screening cutoff, changes it by −0.03 eV. The numerical error is about ±0.25 eV, mostly from the basis. The basis's share of that error isn't measured for this crystal, but is taken as 40% of the correction, and at least 0.25 eV.", "The compact d levels of Ti converge very slowly with the basis in GW, so where they form a band edge, the gap rests on the DFT code's correction for that basis, and may be off by a few tenths of an eV. Its accuracy isn't established for Ti, where the error may be larger.", "Spin–orbit coupling changes r²SCAN's gap by under 0.02 eV.", "As is usual, this G₀W₀ takes only the self-energy's diagonal, and linearises the quasiparticle equation. The weights Z are from the runs without the basis correction.", "The DFT code gives the quasiparticle levels and their correction for the basis, and our own scripts extrapolate them in k-points and interpolate them onto a denser mesh of k-points."]}, "run_times": {"this_property": ["G₀W₀@r²SCAN quasiparticle energies with their ground state, 2 runs (5 atoms, 167 bands, 100 eV screening cutoff): 39 s (32 k-points) and 4.0 min (128 k-points) on 4 vCPUs.", "r²SCAN single point with band energies (5 atoms, 128 k-points, bands at 12 k-points): 2 s on 4 vCPUs (AMD EPYC).", "G₀W₀@r²SCAN quasiparticle energies without the basis correction, with their ground state (5 atoms, 128 k-points, 167 bands, 100 eV screening cutoff): 30 s on 4 vCPUs (Intel Xeon).", "G₀W₀@r²SCAN quasiparticle energies with the basis correction, with their ground state (5 atoms, 128 k-points, 127 bands, 100 eV screening cutoff): 34 s on 4 vCPUs (Intel Xeon).", "r²SCAN+SOC single point with band energies (5 atoms, 128 k-points, with a search for the band edges): 47 s on 4 vCPUs (Intel Xeon).", "Together these used 26 vCPU-minutes."]}}